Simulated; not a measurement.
{"formula": "Cu2CoSnS4", "space_group": "I-42m", "property": "surface energy and band edges", "of": {"face": "(1 1 0)", "terminations": ["CoSnS2, with S at 1.80 Å beneath it as cut", "S, with 2 Cu at 0.10 Å beneath it as cut"]}, "method": {"name": "r²SCAN on a slab, with HSE06 for the band edges that are marked so", "program": "dft"}, "notes": ["Those differ slightly, which adds to the error of any difference between the runs, and can by itself fail a check.", "The cut breaks 4.9 Cu–S (2.29 Å), 2.5 Co–S (2.29 Å) and 2.5 Sn–S (2.45 Å) bonds per nm², for the two new faces together.", "The slab's two sides differ, so its energy and stress are their means, and any pair of numbers is in the order of the terminations.", "The slab is bare and stoichiometric. A learned potential (PET-OMat) chose its cut and starting positions, from which r²SCAN relaxed it, with its middle held.", "The values leave out spin–orbit coupling.", "The remaining notes are on the crystal's structure and ground state.", "r²SCAN can choose the wrong magnetic order, or give one to a crystal that really has none."], "caution": "Some of these results are doubtful; see the notes after them.", "structure": {"cell": {"a": 5.382, "c": 10.712}, "sites": [["Cu", "4d", 0, 0.5, 0.25], ["Co", "2a", 0, 0, 0], ["Sn", "2b", 0, 0, 0.5], ["S", "8i", 0.2369, 0.2369, 0.1315]], "relaxed_in": "r²SCAN", "starting_structure": "a measured one from the Crystallography Open Database", "slab": {"atoms": 80, "thickness_A": 19.0, "surface_cell": {"a": 6.57, "b": 12.61, "gamma": 79.7}}}, "values": {"mean_surface_energy_J_per_m2": null, "ionisation_energy_eV": null, "electron_affinity_eV": null}, "ground_state": {"method": "r²SCAN", "program": "dft", "energy_above_hull_meV_per_atom": 0, "magnetic_order": "antiferromagnetic"}, "notes_on_the_results": {"notes": ["The slab, or the cell that it's set against, may not have kept the crystal's state of spins and orbitals, since the slab has under a quarter of that cell's gap. So its figures are unreliable, and none is given as a value.", "The remaining notes are on the crystal's structure and ground state.", "Without a U, the gap in r²SCAN of a compound with moments on an open d shell can be several times too narrow."], "on_the_method": {"known_error": "None applies, since it gives no value."}}, "run_times": {"this_property": ["The learned potential PET-OMat, first guess at the structure, which DFT may not use (16 atoms): 11 s on 4 vCPUs (AMD EPYC).", "The learned potential PET-OMat, screening and relaxations of candidate slabs, 5 runs: from 47 s (at most 96 atoms, 1 face) to 5.3 min (at most 96 atoms, 12 faces) on 16 vCPUs, summing to 9.8 min.", "r²SCAN single point, 12 runs (spin-polarised): from 24 s (32 atoms, 6 k-points, cell with vacuum) to 9.9 min (48 atoms, 45 k-points, cell with vacuum) on 16 vCPUs, summing to 46 min.", "r²SCAN single point, 5 runs (spin-polarised, cell with vacuum): from 6.9 min to 12 min (both of those: 80 atoms, 45 k-points) on 32 vCPUs (AMD EPYC), summing to 48 min.", "r²SCAN single point, 2 runs (spin-polarised): 50 s (16 atoms, 126 k-points) and 2.9 min (32 atoms, 18 k-points, cell with vacuum) on 4 vCPUs.", "r²SCAN single point (16 atoms, 810 k-points, spin-polarised): 9 s on one H100 GPU.", "r²SCAN relaxation in a fixed cell, 6 runs (spin-polarised, cell with vacuum): from 37 s (32 atoms, 15 k-points, 5 steps) to 6.0 min (48 atoms, 18 k-points, 6 steps) on 16 vCPUs (AMD EPYC), summing to 15 min.", "r²SCAN single point with band energies, 2 runs (spin-polarised): 11 s (16 atoms, 64 k-points, bands at 1 k-point) and 2.6 min (48 atoms, 18 k-points, bands at 18 k-points, cell with vacuum) on 16 vCPUs (AMD EPYC).", "r²SCAN single point with band energies (16 atoms, 24 k-points, bands at 1 k-point, spin-polarised): 26 s on 4 vCPUs (AMD EPYC).", "HSE06 single point with band energies (16 atoms, 24 k-points, bands at 7 k-points, spin-polarised): 1.9 min on 16 vCPUs (AMD EPYC).", "HSE06 single point (32 atoms, 6 k-points, spin-polarised, cell with vacuum): 41 min on 16 vCPUs (AMD EPYC).", "HSE06 single point (48 atoms, 8 k-points, spin-polarised, cell with vacuum): 7.2 h on 32 vCPUs (AMD EPYC).", "r²SCAN relaxation in a fixed cell, 2 runs (80 atoms, 18 k-points, spin-polarised, cell with vacuum, 4 steps): 3.2 to 4.2 h each on 16 vCPUs (AMD EPYC).", "HSE06 single point, 3 runs (spin-polarised, cell with vacuum): from 8.1 min (32 atoms, 16 k-points) to 27 min (64 atoms, 8 k-points) on 16 vCPUs (AMD EPYC), summing to 53 min.", "HSE06 single point (64 atoms, 8 k-points, spin-polarised, cell with vacuum): 12 min on 32 vCPUs (AMD EPYC).", "HSE06 single point, with its SCF unconverged (48 atoms, 8 k-points, spin-polarised, cell with vacuum): 8.7 min on 32 vCPUs (AMD EPYC).", "r²SCAN single point, 15 runs (spin-polarised): from 25 s (16 atoms, 120 k-points) to 11 min (64 atoms, 54 k-points, cell with vacuum) on 16 vCPUs (AMD EPYC), summing to 68 min.", "r²SCAN single point, 3 runs (96 atoms, spin-polarised, cell with vacuum): from 10 min to 19 min (both of those: 54 k-points) on 32 vCPUs, summing to 44 min.", "r²SCAN relaxation in a fixed cell, 7 runs (spin-polarised, cell with vacuum): from 1.7 min (32 atoms, 20 k-points, 5 steps) to 7.3 min (64 atoms, 24 k-points, 5 steps) on 16 vCPUs (AMD EPYC), summing to 32 min.", "r²SCAN relaxation in a fixed cell, 2 runs (96 atoms, spin-polarised, cell with vacuum, 6 steps): 7.6 min (28 k-points) and 8.3 min (24 k-points) on 32 vCPUs (AMD EPYC).", "Together these used 490 vCPU-hours and 9 s of an H100.", "These runs were for 7 cuts of its faces together."]}}